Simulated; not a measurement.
{"formula": "BaTi2O5", "space_group": "Pnma", "property": "point defect", "of": {"defect": "Nb on Ti's site", "site": ["Ti", "4c", 0.2662, 0.25, 0.8974]}, "method": {"name": "DD-RSH-CAM supercell at one k-point, with the atoms held where r²SCAN left them after a search in PBEsol, and corrected for its size", "program": "VASP 6.6.1, with our DFT code for the band gap and the permittivities, and pydefect 0.10.1 for the correction", "known_error": "Seventeen donors' levels were 0.19 eV from measured ones on average, but the six deeper than 0.1 eV were 0.4 off and the worst 1.7."}, "notes": ["VASP then ran DD-RSH-CAM on four of the defect's structures and on the perfect cell, with the atoms held. Those are the states that were stable in r²SCAN or might become so, and the hybrid hasn't tested any other charge. The valence-band top is the perfect cell's highest level, moved by r²SCAN's step from its k-point to the true top, and the gap of 6.0 eV is DD-RSH-CAM's by our DFT code. DD-RSH-CAM's share of exact exchange falls from 100% at short range to 23% at long range, which is the inverse of the crystal's electronic permittivity, and is half way between at 0.3 Å. Where a band edge is made of d levels whose shell isn't full, DD-RSH-CAM's gap can be far too wide: by 1 to 3 eV in the monoxides from MnO to NiO (Liu et al., 2020, J. Phys.: Condens. Matter 32, 015502). In our tests it is 0.7 eV too wide in TiO₂, whose shell is empty, and in LiCoO₂, whose cobalt has no moment, it is 6.5 eV where HSE06 gives 4.2.", "Where Nb has a partly filled d or f shell, its levels are less sure, since its structures and spins are r²SCAN's, and a hybrid too can misplace such a shell.", "Only the nearest neighbours are listed, so longer bonds may be left out.", "The remaining notes are on the crystal's structure and ground state.", "In a wide-gap oxide of Ti, V, Nb, Ta, Mo or W, the gap in r²SCAN is typically 0 to 15% below the measured edge of absorption, by our tests."], "caution": "Some of these results are doubtful; see the notes after them.", "structure": {"cell": {"a": 10.304, "b": 3.919, "c": 10.913}, "sites": [["Ba", "4c", 0.05, 0.25, 0.177], ["Ti", "4c", 0.1468, 0.25, 0.5923], ["Ti", "4c", 0.2662, 0.25, 0.8974], ["O", "4c", 0.0996, 0.25, 0.9246], ["O", "4c", 0.1992, 0.25, 0.417], ["O", "4c", 0.2654, 0.25, 0.7201], ["O", "4c", 0.3258, 0.25, 0.0694], ["O", "4c", 0.4893, 0.25, 0.8508]], "relaxed_in": "r²SCAN", "starting_structure": "a calculated one from the Materials Project"}, "values": {"host_band_gap_eV": 6.02, "stable_charges": [1, 0, -1], "transition_levels": [{"charges": "+1/0", "above_valence_band_eV": 4.68, "below_conduction_band_eV": 1.34}, {"charges": "0/-1", "above_valence_band_eV": 5.71, "below_conduction_band_eV": 0.31}]}, "ground_state": {"method": "r²SCAN", "program": "our DFT code", "energy_above_hull_meV_per_atom": 1, "magnetic_order": "none"}, "notes_on_the_results": {"notes": ["Charges from +1 to −1 were calculated, in a supercell of 96 atoms whose images lie 10.3 Å apart. There, at one mean-value k-point, away from Γ, VASP relaxed ten defect structures with PBEsol, and then, with r²SCAN, the best at each charge that the defect held. A relaxation stops, often at its first step in the second functional, once it is predicted to gain under 4 meV more in the first or 8 meV in the second, and that gain is counted. One that runs out of steps may have up to 50 meV left. The size correction (after Kumagai and Oba) uses a static permittivity of 15 to 25 by axis. Of two sites it is on the one that is lowest at a charge of +1, by 0.14 eV in PBEsol. Its other charges were started only there, and on another site its levels may differ.", "As the Fermi level rises through the gap, the defect's charge goes from +1 to 0, then −1. (+1/0) lies 4.68 eV above the valence-band top and 1.34 eV below the conduction-band bottom. (0/−1) lies 5.71 eV above the valence-band top and 0.31 eV below the conduction-band bottom.", "Counting from the valence-band top, the study from r²SCAN's energies, in HSE06's gap of 4.5 eV, has (+1/0) at 3.85 eV; (0/−1) unsettled at 4.06 eV. That puts (+1/0) 0.69 eV below HSE06's conduction-band bottom. That study's energy at a charge of 0 isn't plain r²SCAN's, whose self-interaction tends to spread a carrier. The trapped electron's energy is taken from its orbital, as calculated in the same structure without that carrier.", "At a charge of +1, it has 6 O at 1.84 to 2.24 Å, where Ti had 6 O at 1.74 to 2.35 Å. At a charge of 0, with one unpaired electron and 77% of the atoms' spin on one Nb, it has 5 O at 1.85 to 2.07 Å, where Ti had 5 O at 1.74 to 2.00 Å. At a charge of −1, it has 6 O at 1.86 to 2.22 Å, where Ti had 6 O at 1.74 to 2.35 Å.", "At a charge of −1, DD-RSH-CAM leaves a force of 1.3 eV/Å, net of any in the perfect cell, on an atom, so that state might gain up to some tenths of an eV by relaxing. With self-interaction taken out, the study in r²SCAN traps an electron 0.69 eV from the conduction-band bottom, at a charge of 0. Methods can differ by half an eV or more on such a carrier, even on one structure."]}, "run_times": {"this_property": ["Our DFT code, r²SCAN DFPT permittivity and Born charges with their ground state (32 atoms, 24 k-points, further k-points of its own for the field's response): 19 s on 16 vCPUs (AMD EPYC).", "Our DFT code, RPA@r²SCAN dielectric matrix at one q-point with its ground state (32 atoms, 2 k-points, 1,838 empty bands, 150 eV screening cutoff): 86 s on 16 vCPUs (AMD EPYC).", "Our DFT code, DD-RSH-CAM single point (32 atoms, 12 k-points): 2.5 min on 16 vCPUs (AMD EPYC).", "Our DFT code, DD-RSH-CAM's screened stand-in single point with band energies (32 atoms, 12 k-points, bands at 1 k-point): 3.0 min on 16 vCPUs (AMD EPYC).", "Our DFT code, r²SCAN single point (32 atoms, 24 k-points): 22 s on 4 vCPUs (AMD EPYC).", "Our DFT code, HSE06 single point with band energies (32 atoms, 12 k-points, bands at 1 k-point): 1.8 min on 16 vCPUs (AMD EPYC).", "Our DFT code, r²SCAN single point with band energies (32 atoms, 48 k-points, bands at 4 k-points): 11 s on 16 vCPUs (AMD EPYC).", "Our DFT code, r²SCAN DFPT Γ-point phonons, permittivity and Born charges with their ground state (32 atoms, 24 k-points, further k-points of its own for the field's response): 1.7 min on 16 vCPUs (AMD EPYC).", "pydefect, finite-size charge corrections, 18 runs: 2 to 4 s each on 4 vCPUs (AMD EPYC), summing to 49 s.", "Its runs, timed or not, include those on the perfect crystal, and the semilocal search for the defect's structures."]}}